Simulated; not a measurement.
{"formula": "Ra2SrSe3", "space_group": "P-3m1", "property": "doping limits", "method": {"name": "r²SCAN+rVV10 supercells of the charged native defects, at one k-point, corrected for their size, and set against HSE06's band edges", "program": "VASP 6.6.1, with our DFT code for the band edges and the permittivity, and pydefect 0.10.1 for the correction", "known_error": "Where two crystals' limits differed by 0.75 eV or more, the one with the lower value had reached the higher measured carrier density in 26 of 26 p-type pairs, mostly against three oxides, and 36 of 47 n-type ones, and in wide gaps the limits can be too hopeful by 0.7 eV or more."}, "notes": ["The limits are from vacancies of Ra, Sr and Se; interstitial Ra, Sr and Se; the antisites Se on Ra, Se on Sr, Ra on Se and Sr on Se. Net charges are in brackets, with any spin. With its electrons paired, each is taken at its usual charges, or, if it has none, at growing charges of both signs, up to one that is too great for it, and beyond 4 only as far as its ions' full charges lead. Unpaired electrons are tried where one of those states has a level for them. A listed state needn't be the defect's stable one anywhere in the gap, and at a high charge may include carriers that the host traps beside it. The supercell has 54 atoms, and its images lie 14.0 Å apart. There, at one mean-value k-point, away from Γ, VASP relaxed 88 defect structures with PBEsol, and then, with r²SCAN+rVV10, each defect's best at each charge that it held. A relaxation stops, often at its first step in the second functional, once it is predicted to gain under 4 meV more in the first or 8 meV in the second, and that gain is counted. One that runs out of steps may have up to 50 meV left. The size correction (after Kumagai and Oba) uses a static permittivity of 11.4 to 11.6 by axis.", "A limit is the Fermi level at which the first of these native defects costs nothing, and says nothing of whether a dopant dissolves or is shallow.", "The remaining notes are on the crystal's structure and ground state.", "Nearly all the compounds of Ra from which the hull is built are copies of like elements' compounds, so a missing competing phase is likelier than usual.", "The gap in r²SCAN+rVV10 is typically 20 to 30% too narrow, by our tests.", "With spin–orbit coupling a gap in r²SCAN+rVV10 is usually too narrow, so it needn't be nearer the real one than the gap without."], "caution": "Some of these results are doubtful; see the notes after them.", "structure": {"cell": {"a": 4.67, "c": 11.512}, "sites": [["Ra", "2d", "1/3", "2/3", 0.3243], ["Sr", "1a", 0, 0, 0], ["Se", "1b", 0, 0, 0.5], ["Se", "2d", "1/3", "2/3", 0.8514]], "relaxed_in": "r²SCAN+rVV10", "starting_structure": "a guess, made by putting other elements into another crystal's structure, with its cell estimated from like compounds, by learned potentials and a fit to DFT's volumes"}, "values": {"host_band_gap_eV": 2.96, "p_type_limit_above_valence_band_eV": -0.32, "n_type_limit_below_conduction_band_eV": -1.34, "growth_for_these_limits": "the best for each doping", "are_only_lower_bounds": true}, "ground_state": {"method": "r²SCAN+rVV10", "program": "our DFT code", "energy_above_hull_meV_per_atom": 22, "magnetic_order": "none"}, "notes_on_the_results": {"notes": ["Aligned by the mean electrostatic potential, HSE06's valence-band top lies 0.33 eV below r²SCAN+rVV10's, and its conduction-band bottom 0.17 eV above r²SCAN+rVV10's, whose gap is 2.46 eV with the supercell's settings. These values leave out spin–orbit coupling, which narrows the ground state's gap by 0.14 eV. The chemical potentials are bounded by the crystal's competing phases, calculated in our DFT code with r²SCAN+rVV10 at 0 K. Any lower form of its own formula is ignored. These energies put the crystal 22 meV per atom above its competing phases of other formulas, which is within the functional's error, so it is taken as level with them, which narrows the chemical potentials' range or fixes them.", "p-type limit: −0.32 eV, counted from the valence-band top into the gap, and so inside the band. Only with the Fermi level there would the Se vacancy (2+) cost nothing. In a gap this wide, the error in that edge leaves it open whether p-type doping is hindered. This is with chemical potentials, counted from the elements at 0 K, of −4.32 eV for Ra, −4.59 eV for Sr and −0.18 eV for Se, in equilibrium with solid RaSe (structure by analogy), solid SrSe from the Materials Project and solid RaSe₃ (structure by analogy). The limit depends on how stable solid RaSe and solid RaSe₃ really are, for which only a predicted structure was used.", "In that growth, with the Fermi level at the valence-band top, the formation energies, in the order in which the donors would pin it, are 0.65 eV for the Se vacancy (2+), 0.87 eV for Se on Sr (2+), 0.96 eV for Se on Ra (2+), 3.54 eV for Ra on Se (4+), 3.98 eV for Sr on Se (4+), 2.07 eV for interstitial Sr (2+), 4.43 eV for Sr on Se (3+, spin 1/2), 1.48 eV for Se on Ra (+, spin 1/2), 1.53 eV for Se on Sr (+, spin 1/2), 4.61 eV for Ra on Se (3+, spin 1/2), 3.18 eV for interstitial Ra (2+), 2.20 eV for the Se vacancy (+, spin 1/2), 6.21 eV for Sr on Se (2+), 6.86 eV for Ra on Se (2+) and 5.78 eV for interstitial Ra (+, spin 1/2). Around the Se vacancy (2+), its 3 nearest Sr (at first 3.19 Å away) move about 0.3 Å outwards, and its 3 nearest Ra (at first 3.37 Å away) move about 0.2 Å outwards.", "n-type limit: −1.34 eV, counted from the conduction-band bottom into the gap, and so inside the band. Only with the Fermi level there would the Ra vacancy (2−) cost nothing. This is with chemical potentials, counted from the elements at 0 K, of 0.00 eV for Ra, −0.27 eV for Sr and −4.50 eV for Se, in equilibrium with elemental Ra, solid RaSe (structure by analogy) and solid SrSe from the Materials Project.", "In that growth, with the Fermi level at the conduction-band bottom, the formation energies, in the order in which the acceptors would pin it, are 2.68 eV for the Ra vacancy (2−), 2.90 eV for the Sr vacancy (2−), 6.40 eV for Ra on Se (4−), 6.57 eV for Sr on Se (4−), 5.18 eV for Sr on Se (3−, spin 1/2), 8.24 eV for Se on Ra (4−), 4.19 eV for Ra on Se (2−, spin 1), 8.91 eV for Se on Sr (4−), 4.49 eV for Sr on Se (2−, spin 1), 5.00 eV for interstitial Se (2−), 7.74 eV for Se on Ra (3−, spin 1/2), 8.21 eV for Se on Sr (3−, spin 1/2), 7.36 eV for Se on Ra (2−), 3.74 eV for Ra on Se (−, spin 3/2), 7.67 eV for Se on Sr (2−), 3.99 eV for Sr on Se (−, spin 1/2), 5.01 eV for the Sr vacancy (−, spin 1/2), 5.25 eV for the Ra vacancy (−, spin 1/2), 5.53 eV for interstitial Se (−, spin 1/2), 8.86 eV for Se on Ra (−, spin 1/2) and 9.03 eV for Se on Sr (−, spin 1/2). Where a defect costs more at a greater charge, by these energies it never takes that charge with the Fermi level in the gap. Around the Ra vacancy (2−), its 6 nearest Se (at first 3.37 Å away) move about 0.15 Å outwards.", "HSE06 often falls short in a gap this wide. DD-RSH-CAM, a hybrid whose exact exchange follows the crystal's screening in r²SCAN, puts the band edges 3.6 eV apart, by our DFT code and without spin–orbit coupling. With its edges in place of HSE06's, the same defects would give a p-type limit of 0.05 eV. In our tests on four oxides and nitrides, published n-type limits lay within about 0.2 eV of DD-RSH-CAM's, and three p-type ones between the two hybrids'.", "Se on Ra (4+), Se on Ra (3+), Se on Sr (4+) and Se on Sr (3+) are left out, since each doesn't hold that charge here, and takes electrons from the valence band or from distant atoms. The Se vacancy (2−), the Se vacancy (−) and Ra on Se (3−) are left out, since each doesn't hold that charge here, and gives electrons to the conduction band or to distant atoms. Whether a defect holds a charge was tested only in PBEsol or r²SCAN, so a state that is left out might be held with the Fermi level between r²SCAN's band edge and HSE06's. Both limits lie beyond r²SCAN's own band edges, so such a state could pin the Fermi level sooner. A hole or an electron in a wide orbital that is made of a band's own states is taken to move with that band's edge from r²SCAN to HSE06. The formation energies above include that change, which is 0.17 eV for interstitial Ra (+, spin 1/2), 0.33 eV for the Ra vacancy (−, spin 1/2), 0.33 eV for Ra on Se (2−, spin 1), 0.99 eV for Ra on Se (4−), 0.17 eV for Ra on Se (−, spin 3/2), 0.33 eV for Sr on Se (2−, spin 1), 0.99 eV for Sr on Se (4−) and 0.50 eV for Sr on Se (3−, spin 1/2). Far inside a band, a charge state that wasn't calculated can form first. So may one that the defect doesn't hold at the band's edge. Such a limit can therefore be too hopeful, by up to about 1 eV.", "A separate study of interstitial Se found a state at a charge of +2 that isn't counted here. In the same growth it would put the p-type limit at −0.15 eV, so the one that is given may be too hopeful."]}, "run_times": {"this_property": ["Our DFT code, r²SCAN single point, 2 runs (6 atoms): 9 s (50 k-points) and 15 s (243 k-points) on 4 vCPUs (Intel Xeon).", "Our DFT code, r²SCAN single point with band energies, 3 runs (6 atoms): from 8 s (72 k-points, bands at 4 k-points) to 17 s (50 k-points, bands at 52 k-points) on 4 vCPUs (Intel Xeon), summing to 38 s.", "Our DFT code, HSE06 single point with band energies (6 atoms, 50 k-points, bands at 1 k-point): 1.7 min on 16 vCPUs (Intel Xeon).", "Our DFT code, r²SCAN DFPT Γ-point phonons, permittivity and Born charges with their ground state (6 atoms, 72 k-points, 72-point k-mesh for the field's response in a reduced basis, 400-point k-mesh for the sum of the electric susceptibility): 3.1 min on 16 vCPUs (Intel Xeon).", "pydefect, finite-size charge corrections, 129 runs: 1 to 3 s each on 4 vCPUs, summing to 5.5 min.", "Our DFT code, r²SCAN DFPT permittivity and Born charges with their ground state (6 atoms, 72 k-points, 72-point k-mesh for the field's response in a reduced basis, 400-point k-mesh for the sum of the electric susceptibility): 7.7 min on 4 vCPUs (Intel Xeon).", "Our DFT code, RPA@r²SCAN dielectric matrix at one q-point with its ground state (6 atoms, 4 k-points, 907 empty bands, 150 eV screening cutoff): 15 s on 16 vCPUs (Intel Xeon).", "Our DFT code, DD-RSH-CAM single point (6 atoms, 50 k-points): 60 s on 16 vCPUs (Intel Xeon).", "Our DFT code, DD-RSH-CAM's screened stand-in single point with band energies (6 atoms, 50 k-points, bands at 1 k-point): 1.7 min on 16 vCPUs (AMD EPYC).", "Its runs, timed or not, include those on the perfect crystal, and any on an element, but not those behind its hull of competing phases."]}}